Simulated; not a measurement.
{"formula": "KLiFeBr4", "space_group": "I-4", "property": "electric field gradients and quadrupole couplings", "method": {"name": "r²SCAN+U+rVV10 (U = 2.5 eV on Fe)", "program": "dft", "known_error": "In our tests on 74 crystals, none a known magnet or with a U, 83 quadrupole couplings lay typically 10% from the measured ones, but small ones can be far off, and in four salts with nearly degenerate d orbitals Fe's Mössbauer splittings were mostly 1.6 to 3 times too large."}, "notes": ["The gradients are for atoms at rest. Vzz is the tensor's principal value of largest size. A coupling is the size of eQVzz/h, for the isotope's tabulated quadrupole moment Q (Stone, IAEA, INDC(NDS)-0833, 2021).", "The gradients are those of the magnetic state, whose order, uneven filling of the orbitals or slight distortion can give a site a gradient or an asymmetry that the structure's symmetry forbids. Where it makes a site's atoms differ, the largest is given. An NQR line leaves out the hyperfine field of that order, which would split it.", "The remaining notes are on the crystal's structure and ground state.", "In our tests on five chlorides and bromides, the gap in r²SCAN with a U was up to 1.5 eV too narrow.", "r²SCAN+U+rVV10 can choose the wrong magnetic order, or give one to a crystal that really has none."], "caution": "The crystal's structure or ground state is in some doubt; see the notes after the results.", "values": {"sites": {"K": {"Vzz_1e21_V_per_m2": 1.0, "asymmetry": 0.0, "isotope": "39K", "quadrupole_coupling_size_MHz": 1.46, "highest_NQR_line_MHz": 0.728}, "Li": {"Vzz_1e21_V_per_m2": 0.049, "asymmetry": 0.0, "isotope": "7Li", "quadrupole_coupling_size_MHz": 0.048, "highest_NQR_line_MHz": 0.024}, "Fe": {"Vzz_1e21_V_per_m2": 27.3, "asymmetry": 0.0}, "Br": {"Vzz_1e21_V_per_m2": 15.0, "asymmetry": 0.09, "Vzz_axis": "towards a neighbouring Fe", "isotope": "79Br", "quadrupole_coupling_size_MHz": 112, "highest_NQR_line_MHz": 56.2}}}, "structure": {"cell": {"a": 7.205, "c": 8.589}, "sites": [["K", "2a", 0, 0, 0], ["Li", "2b", 0, 0, 0.5], ["Fe", "2c", 0, 0.5, 0.25], ["Br", "8g", 0.1839, 0.2377, 0.3564]], "relaxed_in": "r²SCAN+U+rVV10 (U = 2.5 eV on Fe)", "starting_structure": "a calculated one from the Alexandria database"}, "ground_state": {"method": "r²SCAN+U+rVV10", "program": "dft", "energy_above_hull_meV_per_atom": 97, "magnetic_order": "antiferromagnetic", "kind_of_order_is_decided_in_this_method": false}, "notes_on_the_results": {"notes": ["Among the atoms of Br, Vzz lies along 4 different directions.", "By Löwdin's projections, Br's p orbital along the axis of Vzz holds 1.81 electrons, and the two across it 1.93 each on average. These counts move charge from anions to cations, so they compare only between sites with like neighbours, and to about 0.03 electron. In our tests an imbalance of under 0.2 electron followed the gradient poorly.", "The remaining notes are on the crystal's structure and ground state.", "The magnetic order is undecided, since the lowest states are too close to rank with confidence.", "The gap depends on the order: in r²SCAN+U+rVV10 and on the same k-points, another state, with a net moment of 4.0 μB per formula unit, has a gap that is 0.09 eV narrower.", "The electrons with a U may settle in several states, and this is the lowest that a search found in this cell."]}, "run_times": {"this_property": ["r²SCAN+U+rVV10 single point with electric field gradients (14 atoms, 96 k-points, spin-polarised): 27 s on 16 vCPUs (Intel Xeon).", "r²SCAN+U+rVV10 single point (14 atoms, 96 k-points, spin-polarised): 44 s on 16 vCPUs (Intel Xeon).", "Together these used 19 vCPU-minutes."]}}